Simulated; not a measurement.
{"formula": "BaYAu", "space_group": "P4/nmm", "property": "relaxed structure and formation energy", "method": {"name": "r²SCAN", "program": "dft", "known_error": "On alloys and other crystals with few anions or none in our tests, it missed measured formation enthalpies by 0.05 eV per atom and volumes by 1.5% on average. Its competing phases and elements may have used any of our builds. Put on one zero, their energies agreed within 0.13 meV per atom in nine of ten, but about one magnetic run in fifty ended in another state."}, "notes": ["A learned potential took the relaxation's first steps, and DFT finished it. No distortion of lower symmetry was looked for, except any that an order of spins or orbitals brings, so the crystal may be unstable against one.", "In our tests the cohesive energies of 22 transition metals missed by 0.4 eV per atom on average, and a compound carries its elements' errors in proportion.", "The states at the Fermi level are averaged over about 0.1 eV.", "The formation energy is relative to bcc Ba, hcp Y (ferromagnetic in r²SCAN, unlike the real metal; the moments lower that metal by about 40 meV per Y atom) and fcc Au."], "structure": {"origin_choice": 2, "cell": {"a": 5.155, "c": 7.7}, "sites": [["Ba", "2c", 0.25, 0.25, 0.3835], ["Y", "2a", 0.75, 0.25, 0], ["Au", "2c", 0.25, 0.25, 0.8171]], "relaxed_in": "r²SCAN", "before_relaxation": {"source": "a calculated one from the Alexandria database", "space_group": "P4/nmm", "origin_choice": 2, "cell": {"a": 5.148, "c": 7.786}, "sites": [["Ba", "2c", 0.25, 0.25, 0.38], ["Y", "2a", 0.75, 0.25, 0], ["Au", "2c", 0.25, 0.25, 0.8128]]}}, "values": {"formation_energy_eV_per_atom": -0.586, "cohesive_energy_eV_per_atom": 3.78, "band_gap_eV": 0.0, "states_at_fermi_level_per_eV_per_atom": 1.06, "unenhanced_sommerfeld_coefficient_mJ_per_K2_per_mol_of_atoms": 2.49, "density_g_per_cm3": 6.87, "volume_Å3_per_atom": 34.11, "magnetic_order": "antiferromagnetic", "kind_of_order_is_decided_in_this_method": true, "net_moment_μB_per_formula_unit": 0.0, "dimensions_of_bonding": 3, "is_polar": false, "nearest_neighbours_Å": {"Y–Au": 2.94, "Ba–Au": 3.34}, "neighbours": {"Ba": "5 Au (1 at 3.34 and 4 at 3.96 Å), 4 Y at 3.92 Å and 4 Ba at 4.06 Å", "Y": "4 Au at 2.94 Å, 4 Y at 3.65 Å and 4 Ba at 3.92 Å [distorted cuboctahedron]", "Au": "4 Y at 2.94 Å and 5 Ba (1 at 3.34 and 4 at 3.96 Å)"}, "energy_above_hull_meV_per_atom": null}, "notes_on_the_results": {"notes": ["The energy above the hull has no value, since the competing phases weren't searched for spins that no one atom holds, which could lower them too. Nor were the elements, so the formation energy may be too low.", "The spin density's absolute value adds up to 0.85 μB per formula unit, and the moments within atomic spheres, without their signs, to 0.06. Before it's relaxed, this state lies 2.5 meV per atom below the one without spin, and 2.9 on a finer k-mesh. Another pattern of the spins is too close in energy to rank, so the pattern is in doubt, and with it the bands near the Fermi level. DFT often gives a metal weak moments that the real one lacks, so this one's may not be real.", "Its bands and formation energy have no values with spin–orbit coupling, since the run with it ended with other moments than the run without, which may or may not be the coupling's doing. Those runs have no gap, with the coupling or without it."]}, "run_times": {"relaxation_and_ground_state": ["The learned potential PET-MAD, first guess at the structure, which DFT may not use (6 atoms): 11 s on 4 vCPUs (AMD EPYC).", "r²SCAN single point, 11 runs: from 6 s (6 atoms, 150 k-points, light settings) to 26 s (12 atoms, 100 k-points, spin-polarised, light settings) on 4 vCPUs (AMD EPYC), summing to 2.5 min.", "r²SCAN single point (12 atoms, 96 k-points, spin-polarised, light settings): 10 s on 16 vCPUs (AMD EPYC).", "r²SCAN relaxation (6 atoms, 245 k-points, 5 steps): 20 s on 4 vCPUs (AMD EPYC).", "r²SCAN single point, 25 runs: from 9 s (6 atoms, 128 k-points, light settings) to 6.8 min (12 atoms, 256 k-points, spin-polarised) on 4 vCPUs (Intel Xeon), summing to 36 min.", "r²SCAN relaxation (12 atoms, 256 k-points, spin-polarised, 4 steps): 4.0 min on 4 vCPUs (Intel Xeon).", "r²SCAN single point with band energies (12 atoms, 256 k-points, bands at 78 k-points, spin-polarised): 8.7 min on 4 vCPUs (Intel Xeon).", "r²SCAN single point with density of states (12 atoms, 50 k-points, 400-point k-mesh for the density of states, spin-polarised): 80 s on 4 vCPUs (Intel Xeon).", "r²SCAN+SOC single point with density of states (12 atoms, 50 k-points, 400-point k-mesh for the density of states): 46 min on 4 vCPUs (Intel Xeon).", "Together these used 6.6 vCPU-hours."]}}